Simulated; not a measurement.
{"material": "Si₀.₃₁₂₅Ge₀.₆₈₇₅/Ge on Ge(001)", "family": "junctions of silicon, germanium and tin", "design": {"substrate": "Ge", "face": "001", "first": "Si0.3125Ge0.6875", "second": "Ge"}, "junction": "Si₀.₃₁₂₅Ge₀.₆₈₇₅/Ge on Ge(001)", "substrate": "Ge", "face": "001", "method": "VASP. Each layer is strained to the substrate's lattice and relaxed in r²SCAN+rVV10. Its band edges are HSE06's, plus the shift that spin–orbit coupling gives the valence edge in r²SCAN. A superlattice of the two, relaxed in r²SCAN, lines them up. An alloy's conduction edge is the centre of its lowest unfolded valley. Its valence edge comes from the centre of its cell's three top levels, split again by the standard three-band formula, with its parents' calculated splitting under this strain and the cell's own strength of spin–orbit coupling.", "check_against_measurements": {"summary": "Against 19 measured junctions on (001), the barrier for holes missed by 0.10 eV on average, which passed narrowly. Most were measured by only one laboratory each, 17 have pure silicon as one side, and only three differ in tin, by up to 10%. The four barriers for electrons all join silicon to alloys with at most 35% germanium, so those in germanium-rich or tin alloys are unchecked, as are junctions of germanium with its tin alloys, the (110) face and the gaps.", "properties": {"barrier for holes": {"bar": "met", "least_change_taken_as_resolved": "0.2 eV"}, "barrier for electrons": {"bar": "missed, with only four measured junctions against the six needed, though those were 0.05 eV off on average", "least_change_taken_as_resolved": "0.2 eV"}}}, "limits": "The atoms are at rest and the interfaces abrupt. Each layer is taken as coherent and uniform, whether or not it could be grown so. This method's gaps are mostly too small, by up to about 0.3 eV in cubic III–V compounds, 0.5 in cubic II–VI ones and 0.9 in ZnO, so it can close a narrow gap that is really open. Against the centre of the top levels in cells of 256 atoms, in r²SCAN without spin–orbit coupling, an alloy's valence edge was mostly within 0.04 eV, but up to 0.12 too low in alloys of very unlike anions, whose highest, partly localised level lay up to 0.18 above it. The small cell also mixes the valleys, so the conduction edge can lie 0.3 eV above the cell's lowest level, and is then uncertain by about 0.1.", "definition": "A barrier is the step in energy that a carrier meets in passing from the first layer into the second, as the mean of the superlattice's two interfaces. For electrons it is the second layer's conduction edge less the first's, and for holes the first layer's valence edge less the second's.", "barriers_eV": {"HSE06": {"electrons": 0.151, "holes": -0.131}, "HSE06 with spin–orbit coupling": {"electrons": 0.151, "holes": -0.189}}, "alignment_as_calculated": "of type II, with electrons in the first layer and holes in the second, whose edges lie 0.56 eV apart, though its smaller barrier is near enough to zero for the method's error to change the type", "first_layer": {"material": "Si0.3125Ge0.6875", "cell": "one special quasirandom structure of 32 atoms", "unstrained_a_by_Vegards_law_A": 5.582, "mean_strain_in_plane_percent": 1.22, "strain_along_growth_axis_percent": -1.11, "mean_tensile_stress_in_plane_GPa": 2.0, "mean_bond_lengths_A": {"Ge–Ge": 2.453, "Si–Ge": 2.413, "Si–Si": 2.375}, "band_gap_eV": {"HSE06": 0.791, "HSE06 with spin–orbit coupling": 0.753}, "HSE06_valleys_above_conduction_edge_eV": {"Δ": [0.24, 0.24, 0.0], "X": [0.36, 0.34, 0.11], "L": [0.24, 0.24, 0.24, 0.25], "Γ": [0.84]}, "splitting_of_top_two_valence_bands_from_its_parents_under_this_strain_eV": 0.125, "small_cells_own_highest_level_above_the_valence_edge_eV": 0.003, "structure_before_relaxing": {"cell_A": [[7.99, 0.0, 0.0], [0.0, 7.99, 0.0], [0.0, 0.0, 11.038]], "symbols": ["Si", "Si", "Ge", "Ge", "Si", "Ge", "Si", "Si", "Si", "Ge", "Ge", "Ge", "Ge", "Ge", "Si", "Ge", "Ge", "Ge", "Ge", "Si", "Ge", "Ge", "Ge", "Ge", "Ge", "Ge", "Ge", "Ge", "Ge", "Ge", "Si", "Si"], "positions_A": [[0.0, 0.0, 0.69], [1.998, 0.0, 2.07], [1.998, 1.998, 3.449], [0.0, 1.998, 4.829], [0.0, 0.0, 6.209], [1.998, 0.0, 7.588], [1.998, 1.998, 8.968], [0.0, 1.998, 10.348], [0.0, 3.995, 0.69], [1.998, 3.995, 2.07], [1.998, 5.993, 3.449], [0.0, 5.993, 4.829], [0.0, 3.995, 6.209], [1.998, 3.995, 7.588], [1.998, 5.993, 8.968], [0.0, 5.993, 10.348], [3.995, 0.0, 0.69], [5.993, 0.0, 2.07], [5.993, 1.998, 3.449], [3.995, 1.998, 4.829], [3.995, 0.0, 6.209], [5.993, 0.0, 7.588], [5.993, 1.998, 8.968], [3.995, 1.998, 10.348], [3.995, 3.995, 0.69], [5.993, 3.995, 2.07], [5.993, 5.993, 3.449], [3.995, 5.993, 4.829], [3.995, 3.995, 6.209], [5.993, 3.995, 7.588], [5.993, 5.993, 8.968], [3.995, 5.993, 10.348]]}, "structure_after_relaxing": {"cell_A": [[7.99, 0.0, 0.0], [0.0, 7.99, 0.0], [0.0, 0.0, 11.04]], "symbols": ["Si", "Si", "Ge", "Ge", "Si", "Ge", "Si", "Si", "Si", "Ge", "Ge", "Ge", "Ge", "Ge", "Si", "Ge", "Ge", "Ge", "Ge", "Si", "Ge", "Ge", "Ge", "Ge", "Ge", "Ge", "Ge", "Ge", "Ge", "Ge", "Si", "Si"], "positions_A": [[0.03, 0.026, 0.678], [1.975, 0.001, 2.035], [2.017, 1.966, 3.438], [0.004, 1.967, 4.86], [0.004, -0.007, 6.237], [1.97, 0.003, 7.625], [1.962, 1.994, 8.997], [0.031, 1.994, 10.377], [0.006, 3.969, 0.658], [1.97, 3.994, 2.042], [1.981, 6.024, 3.413], [0.009, 6.025, 4.854], [0.008, 4.004, 6.231], [1.997, 3.992, 7.648], [2.016, 5.997, 8.991], [0.005, 5.995, 10.357], [3.965, -0.031, 0.671], [6.017, 0.006, 2.03], [5.973, 1.992, 3.462], [3.99, 1.992, 4.825], [3.99, 0.027, 6.212], [6.018, -0.024, 7.603], [6.03, 1.989, 9.003], [3.965, 1.989, 10.327], [3.991, 4.025, 0.649], [6.021, 3.989, 2.036], [6.01, 5.997, 3.436], [3.987, 5.998, 4.815], [3.984, 3.968, 6.204], [5.99, 4.019, 7.623], [5.975, 6.001, 8.997], [3.991, 6.001, 10.307]]}}, "second_layer": {"material": "Ge", "cell": "four atoms", "unstrained_a_by_Vegards_law_A": 5.65, "mean_strain_in_plane_percent": 0.0, "strain_along_growth_axis_percent": 0.0, "mean_tensile_stress_in_plane_GPa": -0.0, "mean_bond_lengths_A": {"Ge–Ge": 2.447}, "band_gap_eV": {"HSE06": 0.812, "HSE06 with spin–orbit coupling": 0.716}, "HSE06_valleys_above_conduction_edge_eV": {"L": [-0.0, -0.0, 0.0, 0.0], "Γ": [0.09], "Δ": [0.24, 0.24, 0.24], "X": [0.44, 0.44, 0.44]}, "r2SCAN_splitting_of_top_two_valence_bands_eV": 0.0, "structure_before_relaxing": {"cell_A": [[3.995, 0.0, 0.0], [0.0, 3.995, 0.0], [0.0, 0.0, 5.65]], "symbols": ["Ge", "Ge", "Ge", "Ge"], "positions_A": [[0.0, 0.0, 0.706], [1.998, 0.0, 2.119], [1.998, 1.998, 3.531], [0.0, 1.998, 4.944]]}, "structure_after_relaxing": {"cell_A": [[3.995, 0.0, 0.0], [0.0, 3.995, 0.0], [0.0, 0.0, 5.65]], "symbols": ["Ge", "Ge", "Ge", "Ge"], "positions_A": [[0.0, 0.0, 0.706], [1.998, 0.0, 2.119], [1.998, 1.998, 3.531], [0.0, 1.998, 4.944]]}}, "superlattice_before_relaxing": {"cell_A": [[7.99, 0.0, 0.0], [0.0, 7.99, 0.0], [0.0, 0.0, 33.51]], "symbols": ["Si", "Si", "Ge", "Ge", "Si", "Ge", "Si", "Si", "Si", "Ge", "Ge", "Ge", "Ge", "Ge", "Si", "Ge", "Ge", "Ge", "Ge", "Si", "Ge", "Ge", "Ge", "Ge", "Ge", "Ge", "Ge", "Ge", "Ge", "Ge", "Si", "Si", "Si", "Si", "Ge", "Ge", "Si", "Ge", "Ge", "Ge", "Ge", "Ge", "Ge", "Si", "Ge", "Ge", "Ge", "Ge", "Ge", "Ge", "Ge", "Ge", "Ge", "Ge", "Ge", "Ge", "Ge", "Ge", "Ge", "Ge", "Ge", "Ge", "Ge", "Ge", "Ge", "Ge", "Ge", "Ge", "Ge", "Ge", "Ge", "Ge", "Ge", "Ge", "Ge", "Ge", "Ge", "Ge", "Ge", "Ge", "Ge", "Ge", "Ge", "Ge", "Ge", "Ge", "Ge", "Ge", "Ge", "Ge", "Ge", "Ge", "Ge", "Ge", "Ge", "Ge"], "positions_A": [[0.03, 0.026, 0.678], [1.975, 0.001, 2.035], [2.017, 1.966, 3.438], [0.004, 1.967, 4.86], [0.004, 7.984, 6.237], [1.97, 0.003, 7.625], [1.962, 1.994, 8.997], [0.031, 1.994, 10.377], [0.006, 3.969, 0.658], [1.97, 3.994, 2.042], [1.981, 6.024, 3.413], [0.009, 6.025, 4.854], [0.008, 4.004, 6.231], [1.997, 3.992, 7.648], [2.016, 5.997, 8.991], [0.005, 5.995, 10.357], [3.965, 7.96, 0.671], [6.017, 0.006, 2.03], [5.973, 1.992, 3.462], [3.99, 1.992, 4.825], [3.99, 0.027, 6.212], [6.018, 7.966, 7.603], [6.03, 1.989, 9.003], [3.965, 1.989, 10.327], [3.991, 4.025, 0.649], [6.021, 3.989, 2.036], [6.01, 5.997, 3.436], [3.987, 5.998, 4.815], [3.984, 3.968, 6.204], [5.99, 4.019, 7.623], [5.975, 6.001, 8.997], [3.991, 6.001, 10.307], [0.03, 0.026, 11.718], [1.975, 0.001, 13.075], [2.017, 1.966, 14.478], [0.004, 1.967, 15.9], [0.006, 3.969, 11.698], [1.97, 3.994, 13.082], [1.981, 6.024, 14.453], [0.009, 6.025, 15.894], [3.965, 7.96, 11.711], [6.017, 0.006, 13.07], [5.973, 1.992, 14.502], [3.99, 1.992, 15.865], [3.991, 4.025, 11.689], [6.021, 3.989, 13.076], [6.01, 5.997, 14.476], [3.987, 5.998, 15.855], [7.99, 7.99, 17.266], [1.998, 7.99, 18.679], [1.998, 1.998, 20.091], [7.99, 1.998, 21.504], [7.99, 7.99, 22.916], [1.998, 7.99, 24.329], [1.998, 1.998, 25.741], [7.99, 1.998, 27.154], [7.99, 7.99, 28.566], [1.998, 7.99, 29.979], [1.998, 1.998, 31.391], [7.99, 1.998, 32.804], [7.99, 3.995, 17.266], [1.998, 3.995, 18.679], [1.998, 5.993, 20.091], [7.99, 5.993, 21.504], [7.99, 3.995, 22.916], [1.998, 3.995, 24.329], [1.998, 5.993, 25.741], [7.99, 5.993, 27.154], [7.99, 3.995, 28.566], [1.998, 3.995, 29.979], [1.998, 5.993, 31.391], [7.99, 5.993, 32.804], [3.995, 7.99, 17.266], [5.993, 7.99, 18.679], [5.993, 1.998, 20.091], [3.995, 1.998, 21.504], [3.995, 7.99, 22.916], [5.993, 7.99, 24.329], [5.993, 1.998, 25.741], [3.995, 1.998, 27.154], [3.995, 7.99, 28.566], [5.993, 7.99, 29.979], [5.993, 1.998, 31.391], [3.995, 1.998, 32.804], [3.995, 3.995, 17.266], [5.993, 3.995, 18.679], [5.993, 5.993, 20.091], [3.995, 5.993, 21.504], [3.995, 3.995, 22.916], [5.993, 3.995, 24.329], [5.993, 5.993, 25.741], [3.995, 5.993, 27.154], [3.995, 3.995, 28.566], [5.993, 3.995, 29.979], [5.993, 5.993, 31.391], [3.995, 5.993, 32.804]]}, "superlattice_after_relaxing": {"cell_A": [[7.99, 0.0, 0.0], [0.0, 7.99, 0.0], [0.0, 0.0, 33.51]], "symbols": ["Si", "Si", "Ge", "Ge", "Si", "Ge", "Si", "Si", "Si", "Ge", "Ge", "Ge", "Ge", "Ge", "Si", "Ge", "Ge", "Ge", "Ge", "Si", "Ge", "Ge", "Ge", "Ge", "Ge", "Ge", "Ge", "Ge", "Ge", "Ge", "Si", "Si", "Si", "Si", "Ge", "Ge", "Si", "Ge", "Ge", "Ge", "Ge", "Ge", "Ge", "Si", "Ge", "Ge", "Ge", "Ge", "Ge", "Ge", "Ge", "Ge", "Ge", "Ge", "Ge", "Ge", "Ge", "Ge", "Ge", "Ge", "Ge", "Ge", "Ge", "Ge", "Ge", "Ge", "Ge", "Ge", "Ge", "Ge", "Ge", "Ge", "Ge", "Ge", "Ge", "Ge", "Ge", "Ge", "Ge", "Ge", "Ge", "Ge", "Ge", "Ge", "Ge", "Ge", "Ge", "Ge", "Ge", "Ge", "Ge", "Ge", "Ge", "Ge", "Ge", "Ge"], "positions_A": [[0.026, 0.01, 0.688], [1.972, 0.008, 2.039], [2.013, 1.965, 3.45], [0.004, 1.966, 4.872], [0.005, 7.982, 6.242], [1.97, 0.003, 7.629], [1.961, 1.993, 8.998], [0.032, 1.993, 10.377], [0.0, 3.985, 0.668], [1.965, 3.987, 2.05], [1.981, 6.026, 3.412], [0.01, 6.026, 4.857], [0.009, 4.005, 6.236], [1.997, 3.992, 7.652], [2.015, 5.997, 8.992], [0.005, 5.996, 10.354], [3.968, 7.99, 0.684], [6.019, 0.007, 2.043], [5.976, 1.991, 3.475], [3.989, 1.992, 4.83], [3.988, 0.027, 6.215], [6.018, 7.965, 7.603], [6.031, 1.988, 9.003], [3.964, 1.987, 10.325], [3.995, 3.996, 0.672], [6.025, 3.988, 2.053], [6.007, 5.998, 3.447], [3.984, 5.998, 4.821], [3.983, 3.968, 6.208], [5.989, 4.019, 7.625], [5.975, 6.001, 8.996], [3.991, 6.003, 10.302], [0.031, 0.025, 11.716], [1.975, -0.001, 13.074], [2.025, 1.97, 14.467], [0.005, 1.992, 15.87], [0.006, 3.97, 11.693], [1.973, 3.995, 13.072], [1.983, 6.02, 14.452], [0.004, 5.999, 15.884], [3.964, 7.958, 11.71], [6.017, 0.006, 13.065], [5.966, 1.996, 14.491], [3.99, 1.993, 15.861], [3.991, 4.026, 11.679], [6.018, 3.988, 13.063], [6.008, 5.993, 14.465], [3.992, 5.997, 15.852], [7.99, 7.994, 17.291], [2.008, 7.995, 18.684], [2.001, 1.999, 20.097], [7.99, 1.999, 21.503], [7.99, 7.989, 22.913], [1.997, 7.99, 24.328], [1.998, 1.998, 25.741], [7.99, 1.998, 27.151], [7.991, 7.99, 28.559], [1.993, 7.99, 29.974], [1.99, 1.999, 31.381], [7.995, 1.994, 32.821], [7.996, 3.992, 17.278], [2.006, 3.991, 18.68], [2.003, 5.992, 20.089], [7.99, 5.992, 21.497], [7.99, 3.997, 22.914], [1.997, 3.996, 24.328], [1.999, 5.993, 25.741], [7.99, 5.993, 27.15], [7.989, 3.996, 28.561], [1.992, 3.996, 29.974], [1.984, 5.992, 31.385], [7.995, 5.996, 32.835], [3.996, 8.014, 17.25], [5.983, 7.995, 18.684], [5.99, 2.001, 20.094], [3.996, 1.998, 21.509], [3.996, 7.99, 22.917], [5.993, 7.99, 24.328], [5.992, 1.998, 25.74], [3.996, 1.998, 27.155], [3.996, 7.99, 28.568], [5.999, 7.99, 29.976], [6.002, 1.993, 31.391], [3.991, 1.996, 32.78], [3.99, 3.971, 17.242], [5.985, 3.991, 18.67], [5.987, 5.99, 20.086], [3.996, 5.993, 21.505], [3.996, 3.996, 22.918], [5.993, 3.996, 24.328], [5.992, 5.993, 25.74], [3.996, 5.993, 27.155], [3.997, 3.996, 28.571], [5.999, 3.996, 29.983], [6.007, 5.998, 31.394], [3.991, 5.996, 32.778]]}, "run_times": ["r²SCAN+rVV10 relaxation of a strained layer in VASP, 2 runs (4 to 32 atoms): 76 to 2,199 s each on 16 vCPUs (AMD EPYC, Intel Xeon).", "r²SCAN and HSE06 levels of a strained layer in VASP, 2 runs (4 to 32 atoms): 237 to 2,738 s each on 16 vCPUs (AMD EPYC, Intel Xeon).", "r²SCAN levels of a strained layer, without and with spin–orbit coupling, in VASP, 2 runs (4 to 32 atoms): 44 to 816 s each on 16 vCPUs (AMD EPYC).", "r²SCAN relaxation of the superlattice in VASP (96 atoms): 848 s on 60 vCPUs (AMD EPYC)."]}